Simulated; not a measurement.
{"formula": "PdCu2Au", "space_group": "Fm-3m", "property": "optical response and colour of a metal", "method": {"name": "r²SCAN", "program": "dft", "known_error": "In our tests on 21 metals, its reflectance near 633 nm missed the measured one by 4 percentage points in the median, but by 19 to 28 in copper, TiN and AuAl₂, and in an earlier test by 38 in VN."}, "notes": ["The spectrum is that of independent particles, without local fields or spin–orbit coupling. The free electrons' damping isn't calculated, but taken as 0.1 eV. The transitions between bands are smeared by 0.1 eV, and their lifetimes, which would smooth peaks and dips, are left out.", "A reflectance is a flat surface's at normal incidence, and the colour is that of its mirror reflection in daylight. They and ε are means over polarisations. The film is free-standing and has that mean ε, and the sunlight is AM1.5G. The sphere is far smaller than the wavelength, and a value for a range is a mean over photon energy.", "r²SCAN puts the filled d bands of Cu and Au too high, so any transitions from them begin too low, in a true metal by some tenths of an eV.", "The lowest plasmon is taken as the first energy at which ε₁ rises through zero with an ε₂ under 2, or under 5 if that zero is sharp."], "caution": "The crystal's structure or ground state is in some doubt; see the notes after the results.", "values": {"unscreened_plasma_energy_of_free_electrons_eV": 6.65, "lowest_plasmon_eV": null, "interband_onset_eV": null, "reflectance_percent": {"450 nm": 54, "550 nm": 61, "633 nm": 65, "650 nm": 65}, "permittivity_at_633_nm": {"ε1": -9.8, "ε2": 15}, "interband_ε2": {"0.5 eV": 80, "0.75 eV": 30, "1 eV": 17, "1.25 eV": 16, "1.5 eV": 17, "2 eV": 14, "3 eV": 8.5, "5 eV": 4.9}, "plasmonic_quality_−ε1/ε2_at_633_nm": 0.67, "colour_CIELAB": {"L*": 83, "a*": 0, "b*": 7, "C*": 7}, "sunlight_absorbed_by_an_opaque_piece_percent": 30, "daylight_through_a_10_nm_film_percent": 32, "absorption_of_a_small_sphere_in_water_um2_per_um3": {"400 to 700 nm": 23, "700 to 1350 nm": 4.8}, "mean_interband_ε2_from_800_to_2500_nm": 26}, "structure": {"cell": {"a": 6.044}, "sites": [["Pd", "4a", 0, 0, 0], ["Cu", "8c", 0.25, 0.25, 0.25], ["Au", "4b", 0.5, 0.5, 0.5]], "relaxed_in": "r²SCAN", "starting_structure": "a calculated one from the Materials Project"}, "ground_state": {"method": "r²SCAN", "program": "dft", "energy_above_hull_meV_per_atom": 14, "magnetic_order": "none"}, "notes_on_the_results": {"notes": ["The mean ε₁ first rises through zero at 6.41 eV, but with an ε₂ of 3.7 that is too damped to count as a plasmon. With such a loss a zero counts only if its width is under a fifth of its energy, and this one's width is more than that energy. The mean ε has no plasmon up to 24 eV.", "The mean ε₂ of the transitions between bands is already over 1 at 0.3 eV, the lowest energy that is looked at, so no onset is given.", "The absorption of a small sphere of it in water has no strong, clear peak between 0.5 and 5 eV, but rises to 85 μm² per μm³ by 5 eV. The sphere's plasmon needs ε₁ near −3.5 and a small ε₂.", "The remaining notes are on the crystal's structure and ground state.", "The crystal lies 14 meV per atom above another structure of this formula, one from OQMD in space group I4/mmm."]}, "run_times": {"this_property": ["r²SCAN single point with independent-particle optics (4 atoms, 10×10×10 k-mesh, 63 bands, k·p interpolation between the k-points): 41 s on 4 vCPUs (Intel Xeon)."]}}